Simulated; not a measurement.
{"formula": "Y4Al4O11", "space_group": "Pm", "property": "relaxed structure and formation energy", "method": {"name": "r²SCAN", "program": "dft", "known_error": "On oxides and halides in our tests, it missed measured formation enthalpies by 0.07 eV per atom and volumes by 1% on average. Its competing phases and elements may have used any of our builds. Put on one zero, their energies agreed within 0.13 meV per atom in nine of ten, but about one magnetic run in fifty ended in another state."}, "notes": ["A learned potential took the relaxation's first steps, and DFT finished it. No distortion of lower symmetry was looked for, except any that an order of spins or orbitals brings, so the crystal may be unstable against one.", "The hull is built from a list of measured and predicted phases of these elements, in the same method. Most of those were relaxed by a learned potential and then loosely by DFT, which in a few left the potential's cell as it was.", "In our tests the cohesive energies of 22 transition metals missed by 0.4 eV per atom on average, and a compound carries its elements' errors in proportion.", "A label such as Y1 counts that element's sites, in the structure's order.", "The formation energy is relative to hcp Y (ferromagnetic in r²SCAN, unlike the real metal; the moments lower that metal by about 40 meV per Y atom), fcc Al and O₂ molecules.", "Our list of phases has no other structure of this formula, so none was compared.", "The gap in r²SCAN is typically 20 to 30% too narrow, by our tests."], "values": {"formation_energy_eV_per_atom": -3.457, "energy_above_hull_meV_per_atom": 81, "cohesive_energy_eV_per_atom": 6.73, "band_gap_eV": 2.27, "gap_is_direct": false, "least_direct_gap_eV": 2.34, "density_g_per_cm3": 5.25, "volume_Å3_per_atom": 10.65, "magnetic_order": "none", "dimensions_of_bonding": 3, "is_polar": true, "nearest_neighbours_Å": {"Al–O": 1.88, "Y–O": 2.26}, "neighbours": {"Y1 and Y2": "8 O at 2.26 to 2.57 Å [1 more O at 2.98 Å]", "Y3": "7 O at 2.28 to 2.55 Å [1 more O at 3.08 Å]", "Y4": "7 O at 2.26 to 2.55 Å and 2 Al at 2.99 Å [1 more O at 2.99 Å]", "Al1": "6 O at 1.88 to 1.92 Å [AlO₆ octahedron]", "Al2": "5 O (2 at 1.90, 2 at 1.91 and 1 at 1.93 Å) and 2 Y at 2.99 and 3.01 Å [AlO₅ square pyramid]", "O1, O2 and O3": "2 Al at 1.88 to 1.91 Å (153 to 154° apart) and 2 Y at 2.26 to 2.33 Å", "O4, O5, O6 and O7": "2 Al at 1.90 to 1.93 Å (152 to 153° apart) and 3 Y at 2.28 to 2.57 Å"}, "shortest_distances_of_other_pairs_Å": {"Y–Y": 3.63, "Al–Al": 3.64}, "lowest_mixture_of_other_formulas": [{"formula": "YAlO3", "space_group": "Pnma", "share_of_atoms": 0.936, "formation_energy_eV_per_atom": -3.638, "structure_is_from": "the Materials Project"}, {"formula": "YAl2", "space_group": "Fd-3m", "share_of_atoms": 0.035, "formation_energy_eV_per_atom": -0.581, "structure_is_from": "the Materials Project"}, {"formula": "Y2O3", "space_group": "Ia-3", "share_of_atoms": 0.029, "formation_energy_eV_per_atom": -3.871, "structure_is_from": "the Materials Project"}], "energy_above_that_mixture_meV_per_atom": 81}, "structure": {"cell": {"a": 5.176, "b": 7.346, "c": 5.321, "beta": 90.16}, "sites": [["Y", "1a", 0, 0, 0], ["Y", "1a", 0.4789, 0, 0.5011], ["Y", "1b", 0.4996, 0.5, 0.6038], ["Y", "1b", 0.9801, 0.5, 0.1088], ["Al", "2c", 0.4905, 0.2509, 0.0527], ["Al", "2c", 0.9896, 0.2525, 0.554], ["O", "1a", 0.571, 0, 0.075], ["O", "1a", 0.9085, 0, 0.5735], ["O", "1b", 0.4084, 0.5, 0.0314], ["O", "2c", 0.1967, 0.2087, 0.2599], ["O", "2c", 0.2845, 0.208, 0.7585], ["O", "2c", 0.6969, 0.2939, 0.3463], ["O", "2c", 0.7841, 0.2918, 0.8473]], "relaxed_in": "r²SCAN", "before_relaxation": {"source": "a calculated one from the Open Quantum Materials Database", "space_group": "Pm", "cell": {"a": 5.183, "b": 7.349, "c": 5.333, "beta": 90.16}, "sites": [["Y", "1a", 0, 0, 0], ["Y", "1a", 0.4787, 0, 0.5013], ["Y", "1b", 0.4966, 0.5, 0.604], ["Y", "1b", 0.9798, 0.5, 0.1108], ["Al", "2c", 0.4905, 0.2513, 0.0532], ["Al", "2c", 0.9893, 0.2544, 0.555], ["O", "1a", 0.5706, 0, 0.0745], ["O", "1a", 0.9084, 0, 0.5736], ["O", "1b", 0.4073, 0.5, 0.0326], ["O", "2c", 0.1965, 0.2093, 0.2606], ["O", "2c", 0.2846, 0.2087, 0.7588], ["O", "2c", 0.6965, 0.2944, 0.3467], ["O", "2c", 0.7841, 0.2928, 0.8478]]}}, "notes_on_the_results": {"notes": ["Through their 8 O, Y1 and Y2 each share faces with 2 Al, edges with 4 Y and 4 Al, and corners with 6 Y and 2 Al. Through its 7 O, Y3 shares faces with 2 Al, edges with 4 Y and 2 Al, and corners with 5 Y and 4 Al. Through its 7 O, Y4 shares edges with 4 Y and 6 Al, and corners with 5 Y and 2 Al. Through its 6 O, Al1 shares faces with 2 Y, edges with 4 Y, and corners with 2 Y and 6 Al (Al–O–Al 152 to 154°). Through its 5 O, Al2 shares a face with 1 Y, edges with 4 Y, and corners with 3 Y and 5 Al (Al–O–Al 152 to 154°).", "No moments survive from a start with parallel spins.", "The band gap is indirect, from the zone-boundary point k = (0.5, 0.5, −0.5) to the zone-boundary point k = (0.5, 0, −0.5). The least direct gap lies at the zone-boundary point k = (0.5, 0.5, −0.5). Here k is in the reciprocal axes of the conventional cell."]}, "run_times": {"relaxation_and_ground_state": ["The learned potential PET-MAD, first guess at the structure, which DFT may not use (19 atoms): 14 s on 4 vCPUs (AMD EPYC).", "r²SCAN single point (19 atoms, 54 k-points, spin-polarised): 22 s on 4 vCPUs (AMD EPYC).", "r²SCAN single point (19 atoms, 200 k-points): 10 s on 16 vCPUs (AMD EPYC).", "r²SCAN relaxation (19 atoms, 54 k-points, 7 steps): 11 s on 16 vCPUs (AMD EPYC).", "r²SCAN single point with band energies (19 atoms, 54 k-points, bands at 110 k-points): 15 s on 16 vCPUs (Intel Xeon).", "r²SCAN single point with band energies (19 atoms, 54 k-points, bands at 31 k-points): 25 s on 4 vCPUs (AMD EPYC).", "Together these used 14 vCPU-minutes."]}}